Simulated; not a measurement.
{"material": "amorphous SiO₂/largely crystalline HfO₂ with an oxide layer of 75% B and 25% Pm", "family": "dipole layers between amorphous silica and largely crystalline hafnia", "design": {"dopant": "B", "codopant": "Pm", "share": 25}, "added_cations_1e14_per_cm2": {"B": 5.44, "Pm": 1.81}, "method": "Learned potentials made this structure. NEP89 quenched the two films, and PET-MAD relaxed them, and then, with every mass set to 25 u, melted the middle of the stack at 5000 K, held it at 3200 K for 4.5 ps, cooled it to 1400 K in 9 ps and then to 100 K, and relaxed it. r²SCAN in our DFT code at 500 eV (PAW, Γ point, dipole correction) then relaxed it for up to 12 steps, towards 0.12 eV/Å. Atoms tagged 0 stayed where the potentials put them, and those tagged 2 moved as one body. The undoped stacks' and crystalline oxides' values were calculated beforehand in our DFT code, with the same PAW files. A threshold shift is the vacuum step of a blank, which is the same stack with a layer of HfO₂, less this stack's. The learned potential is poor for open 4f shells, so it melted La in place of Pm, and only the DFT relaxation tells the two apart. There Pm is trivalent, with its 4f electrons held in the core, so their levels are left out of the gap.", "check_against_measurements": "This method missed its check: for six elements, differences between mean shifts were 0.32 V off, where 0.25 was allowed and predicting no change gives 0.44. That supports a large change's direction, and not its size. The other quantities are unchecked. No measured shift was compared for B. No measured shift was compared for Pm.", "limits": "There is no silicon channel, gate metal or fixed charge, and the layer was put at the interface by hand. The potentials have no explicit long-range electrostatics. PET-MAD's energies favour large dipoles more than r²SCAN's do, so it probably exaggerates differences between layers. The slab's free faces can set its gap. The melt's height is fixed by an assumed volume for each oxide, which the added thickness mostly repeats.", "note": "This is one small glass. Its step scatters from glass to glass by 0.6 to 1.2 V, depending on the layer, so only the mean of many is a prediction. A state's shares are as our DFT code divides it among the atoms, and another division would give other shares.", "caution": "Some of these results are doubtful; see the notes after them.", "zero_of_the_shifts": "The blank only adds HfO₂ to HfO₂, which should shift nothing, yet its vacuum step lies 0.26 ± 0.05 V from that of the stack with no layer, for an unknown cause. So the zero of these shifts is unsure by about that much, and those from the blank were mostly more negative than the measured ones.", "threshold_shift_of_all_cells_V": {"mean": -0.311, "standard_error": 0.077, "cells": 128, "mean_from_the_stack_with_no_layer": -0.047}, "r2SCAN": {"vacuum_step_hafnia_less_silica_eV": -0.364, "slab_gap_eV": 3.692, "highest_filled_state_shares": {"Si": 0.0, "O": 0.96, "Hf": 0.04, "B": 0.0, "Pm": 0.0}, "lowest_empty_state_shares": {"Si": 0.05, "O": 0.47, "Hf": 0.19, "B": 0.02, "Pm": 0.26}, "threshold_shift_V": -1.008, "largest_force_left_eV_per_angstrom": 0.469, "dopants": {"B": {"effective_coordination_number": 2.95, "oxygen_bond_angstrom": 1.371, "share_of_its_oxygens_on_Si": 0.29, "share_of_its_oxygens_on_Hf": 0.71}, "Pm": {"effective_coordination_number": 4.11, "oxygen_bond_angstrom": 2.308, "share_of_its_oxygens_on_Si": 0.56, "share_of_its_oxygens_on_Hf": 0.44}}, "Si_O_Si_bridges": 42, "oxygens_on_one_Si": 12, "O_O_bonds": 0}, "structure_from_the_learned_potentials": {"cell_angstrom": [10.5, 10.5, 29.0], "elements": "Si Si Si O Si O Si O O O O Si Si Si Si O O Si O Si Si O O Si O Si O O Si O O Si O Si O Si Si O Si Si Si O O O O O O O O Si O O O O Si O O O O O O O O O O O O O O O O O O Hf Hf O O O O O O O O O Hf O O O O O O O O Hf O O O Hf O Hf O O Hf O Hf Hf Hf O O O Hf O O Hf Hf O O Hf O O Hf Hf O O O Hf Hf O O Hf Hf O Hf O O O O Hf Hf O O Hf O O B B O B O O O O O Pm O O B B O O B O O Pm", "tags": "10111100011101110101110110100110100001000111000001010100100100000101011121111211211122212221211122121122112222222211222211212111121121211212122111111111111111111111", "positions_angstrom": [[2.983, 6.148, 11.52], [4.583, 10.281, 6.316], [6.97, 7.361, 11.044], [2.226, 9.936, 12.049], [1.121, 8.703, 11.827], [8.217, 4.089, 10.311], [7.96, 3.932, 8.702], [3.571, 0.845, 5.558], [2.392, 4.998, 7.82], [1.749, 5.265, 18.372], [5.97, 6.905, 9.857], [9.022, 3.846, 11.699], [2.43, 1.911, 6.075], [2.658, 0.886, 11.381], [5.261, 2.235, 10.751], [2.684, 0.647, 9.805], [4.439, 0.126, 7.919], [1.297, 3.55, 12.354], [9.932, 1.533, 7.574], [7.576, 5.767, 13.525], [8.144, 1.047, 11.353], [4.222, 6.273, 12.549], [4.771, 2.489, 9.097], [2.896, 6.643, 15.472], [6.847, 6.214, 12.191], [3.667, 1.329, 8.721], [3.163, 6.247, 9.918], [2.744, 3.464, 5.647], [8.448, 7.494, 6.873], [6.404, 5.006, 14.435], [3.138, 5.065, 15.173], [3.612, 7.319, 6.603], [2.523, 4.615, 11.99], [7.721, 10.218, 6.134], [0.664, 5.128, 5.954], [2.115, 6.365, 8.652], [6.062, 6.389, 8.342], [5.241, 3.631, 11.537], [2.249, 4.91, 6.195], [8.604, 1.15, 8.428], [9.87, 1.815, 5.971], [0.863, 3.596, 13.9], [0.197, 8.765, 10.512], [8.563, 7.3, 10.541], [9.361, 3.34, 5.633], [0.924, 1.578, 5.506], [7.606, 2.42, 8.243], [9.434, 7.773, 8.151], [8.337, 8.736, 5.832], [9.93, 7.559, 9.658], [4.711, 6.505, 7.481], [6.64, 1.421, 10.832], [7.852, 10.403, 7.747], [8.335, 10.353, 12.374], [9.651, 4.77, 6.377], [9.295, 4.494, 7.949], [0.647, 6.48, 9.402], [6.132, 10.405, 5.789], [3.072, 6.178, 5.547], [8.72, 2.336, 12.173], [4.128, 8.732, 6.017], [7.008, 7.414, 7.567], [8.808, 6.131, 6.042], [6.715, 4.896, 8.331], [2.352, 7.602, 7.613], [0.255, 8.652, 13.226], [8.712, 0.802, 5.391], [1.981, 7.36, 11.871], [2.51, 1.845, 7.702], [8.984, 0.856, 9.963], [6.322, 8.648, 11.753], [0.09, 4.064, 11.403], [8.616, 1.738, 23.536], [9.396, 8.642, 18.206], [6.24, 0.098, 19.468], [1.347, 1.14, 15.31], [5.046, 1.628, 20.026], [8.585, 3.489, 21.581], [8.698, 4.742, 13.026], [2.727, 9.572, 18.627], [0.931, 8.724, 23.609], [5.547, 8.782, 19.977], [7.19, 4.905, 18.868], [8.063, 7.102, 14.334], [4.74, 5.226, 22.065], [8.619, 8.73, 23.545], [8.583, 10.477, 21.589], [8.776, 8.31, 16.201], [5.86, 3.479, 21.769], [3.37, 1.73, 23.547], [8.588, 6.988, 21.58], [9.844, 3.401, 17.925], [0.615, 6.982, 21.78], [0.894, 3.659, 19.258], [0.813, 9.356, 15.346], [2.162, 2.826, 17.584], [3.371, 8.721, 23.536], [7.329, 6.979, 23.162], [10.108, 5.038, 19.9], [9.996, 5.234, 22.067], [10.493, 10.46, 17.898], [8.647, 5.887, 16.291], [7.324, 3.484, 23.162], [3.336, 6.96, 21.587], [6.125, 6.868, 19.392], [1.191, 10.346, 19.584], [9.996, 8.729, 22.078], [3.33, 10.483, 21.591], [3.331, 3.47, 21.582], [3.369, 5.217, 23.542], [9.996, 1.732, 22.074], [0.929, 1.732, 23.604], [0.926, 5.232, 23.599], [7.327, 10.481, 23.17], [3.982, 8.909, 17.256], [4.248, 1.198, 11.626], [0.608, 3.482, 21.783], [2.08, 10.477, 23.179], [6.18, 8.727, 23.593], [0.609, 10.479, 21.796], [5.876, 3.484, 19.516], [4.526, 4.268, 13.262], [6.175, 5.23, 23.591], [8.065, 10.1, 18.71], [8.616, 5.238, 23.532], [8.966, 5.382, 18.233], [5.971, 1.377, 15.998], [5.395, 10.479, 17.555], [8.087, 1.079, 16.299], [2.079, 6.974, 23.172], [8.995, 1.455, 18.038], [6.768, 3.366, 16.331], [4.739, 1.731, 22.071], [5.018, 5.292, 20.021], [6.177, 1.737, 23.594], [0.252, 1.706, 19.818], [5.157, 7.398, 17.809], [4.747, 8.725, 22.069], [2.183, 2.968, 15.276], [5.855, 10.48, 21.785], [1.606, 7.186, 14.559], [2.08, 3.478, 23.17], [5.861, 6.976, 21.771], [3.349, 2.803, 13.743], [3.546, 2.783, 17.478], [1.43, 6.436, 17.822], [6.182, 10.383, 14.69], [6.448, 3.727, 15.105], [4.402, 3.416, 18.265], [4.001, 2.196, 16.299], [2.419, 7.09, 17.015], [5.855, 2.786, 14.296], [0.155, 6.948, 17.87], [4.865, 8.987, 13.377], [3.085, 10.002, 15.704], [8.087, 7.245, 18.789], [8.506, 7.063, 15.678], [1.803, 10.386, 15.495], [4.148, 7.651, 15.255], [1.65, 2.047, 11.813], [0.933, 8.343, 14.422], [7.329, 2.015, 18.991], [10.473, 8.858, 19.937], [8.71, 10.094, 14.517]]}, "structure_after_r2SCAN": {"cell_angstrom": [10.5, 10.5, 29.0], "elements": "Si Si Si O Si O Si O O O O Si Si Si Si O O Si O Si Si O O Si O Si O O Si O O Si O Si O Si Si O Si Si Si O O O O O O O O Si O O O O Si O O O O O O O O O O O O O O O O O O Hf Hf O O O O O O O O O Hf O O O O O O O O Hf O O O Hf O Hf O O Hf O Hf Hf Hf O O O Hf O O Hf Hf O O Hf O O Hf Hf O O O Hf Hf O O Hf Hf O Hf O O O O Hf Hf O O Hf O O B B O B O O O O O Pm O O B B O O B O O Pm", "tags": "10111100011101110101110110100110100001000111000001010100100100000101011121111211211122212221211122121122112222222211222211212111121121211212122111111111111111111111", "positions_angstrom": [[2.98, 6.044, 11.374], [4.583, 10.281, 6.316], [7.014, 7.322, 11.029], [2.461, 9.753, 11.878], [1.253, 8.585, 11.764], [8.263, 4.03, 10.308], [7.96, 3.932, 8.702], [3.571, 0.845, 5.558], [2.392, 4.998, 7.82], [2.179, 5.457, 17.313], [6.004, 6.813, 9.882], [9.048, 3.756, 11.702], [2.43, 1.911, 6.075], [2.756, 0.807, 11.422], [5.349, 2.227, 10.712], [2.675, 0.756, 9.837], [4.439, 0.126, 7.919], [1.471, 3.524, 12.278], [9.932, 1.533, 7.574], [7.971, 6.022, 13.494], [8.184, 1.004, 11.313], [4.268, 6.208, 12.294], [4.771, 2.489, 9.097], [3.719, 7.083, 15.087], [6.919, 6.234, 12.286], [3.667, 1.329, 8.721], [3.23, 6.396, 9.819], [2.744, 3.464, 5.647], [8.448, 7.494, 6.873], [6.966, 5.535, 14.706], [3.913, 5.486, 14.879], [3.612, 7.319, 6.603], [2.507, 4.489, 11.486], [7.721, 10.218, 6.134], [0.664, 5.128, 5.954], [2.115, 6.365, 8.652], [6.062, 6.389, 8.342], [5.538, 3.622, 11.443], [2.249, 4.91, 6.195], [8.604, 1.15, 8.428], [9.87, 1.815, 5.971], [1.352, 3.892, 13.853], [0.249, 8.711, 10.499], [8.606, 7.2, 10.536], [9.361, 3.34, 5.633], [0.924, 1.578, 5.506], [7.606, 2.42, 8.243], [9.434, 7.773, 8.151], [8.337, 8.736, 5.832], [9.955, 7.515, 9.65], [4.711, 6.505, 7.481], [6.655, 1.257, 10.782], [7.852, 10.403, 7.747], [8.515, 10.243, 12.204], [9.651, 4.77, 6.377], [9.295, 4.494, 7.949], [0.639, 6.414, 9.369], [6.132, 10.405, 5.789], [3.072, 6.178, 5.547], [8.586, 2.295, 12.265], [4.128, 8.732, 6.017], [7.008, 7.414, 7.567], [8.808, 6.131, 6.042], [6.715, 4.896, 8.331], [2.352, 7.602, 7.613], [0.561, 8.834, 13.247], [8.712, 0.802, 5.391], [1.818, 7.092, 11.824], [2.51, 1.845, 7.702], [9.065, 0.952, 9.946], [6.442, 8.685, 11.602], [0.116, 3.699, 11.399], [9.398, 2.284, 23.008], [10.239, 9.17, 17.694], [7.105, 0.62, 19.113], [2.184, 1.593, 15.144], [5.846, 2.167, 19.476], [9.368, 4.035, 21.054], [8.891, 4.828, 12.927], [3.488, 10.005, 18.191], [1.713, 9.27, 23.082], [6.322, 9.297, 19.486], [8.097, 5.464, 18.488], [8.63, 7.434, 13.926], [5.522, 5.772, 21.538], [9.401, 9.276, 23.018], [9.365, 11.023, 21.062], [9.519, 8.778, 15.664], [6.642, 4.025, 21.242], [4.152, 2.276, 23.02], [9.37, 7.534, 21.052], [10.521, 3.873, 17.529], [1.398, 7.528, 21.252], [1.606, 4.083, 18.829], [1.54, 9.871, 15.048], [2.84, 2.93, 17.563], [4.153, 9.267, 23.008], [8.111, 7.525, 22.634], [11.042, 5.666, 19.402], [10.778, 5.78, 21.539], [11.29, 11.01, 17.424], [9.52, 6.355, 15.818], [8.106, 4.03, 22.634], [4.118, 7.506, 21.06], [7.019, 7.397, 18.954], [1.985, 10.905, 19.082], [10.778, 9.275, 21.551], [4.112, 11.029, 21.063], [4.113, 4.016, 21.054], [4.151, 5.763, 23.014], [10.778, 2.278, 21.546], [1.711, 2.278, 23.076], [1.708, 5.778, 23.072], [8.109, 11.027, 22.642], [4.799, 9.329, 16.918], [4.354, 1.163, 11.648], [1.39, 4.028, 21.256], [2.862, 11.023, 22.652], [6.962, 9.273, 23.066], [1.391, 11.025, 21.268], [6.65, 4.036, 18.85], [5.177, 4.624, 13.147], [6.957, 5.776, 23.063], [8.854, 10.566, 18.188], [9.398, 5.784, 23.005], [9.846, 5.922, 17.777], [6.652, 1.778, 15.795], [6.164, 10.898, 17.228], [8.768, 1.668, 15.877], [2.861, 7.519, 22.645], [9.755, 1.955, 17.632], [7.131, 3.824, 16.527], [5.521, 2.277, 21.544], [5.881, 5.835, 19.5], [6.959, 2.282, 23.067], [0.869, 2.223, 19.376], [6.052, 7.857, 17.339], [5.529, 9.271, 21.541], [2.83, 3.478, 15.156], [6.637, 11.026, 21.258], [2.348, 7.674, 14.347], [2.862, 4.024, 22.643], [6.644, 7.522, 21.243], [3.959, 3.22, 13.62], [4.198, 3.146, 17.338], [2.15, 6.807, 17.175], [6.864, 10.859, 14.42], [6.945, 4.254, 15.272], [4.85, 4.083, 18.016], [4.673, 2.588, 16.167], [3.312, 7.454, 16.669], [6.57, 3.325, 14.305], [1.007, 7.518, 17.352], [5.402, 9.724, 13.214], [3.876, 10.375, 15.291], [8.956, 7.783, 18.281], [9.244, 7.504, 15.196], [2.59, 10.828, 15.215], [4.946, 8.077, 14.77], [1.82, 1.9, 12.122], [1.531, 8.743, 14.276], [8.164, 2.471, 18.671], [11.285, 9.402, 19.423], [9.296, 10.591, 14.232]]}, "notes_on_the_results": {"known_limit": "Where our DFT code holds a lanthanide's 4f shell in the core, it uses pslibrary's PAW files with an added f projector. That projector was set by agreement with VASP, so a repeat in VASP isn't wholly independent. "}, "run_times": ["melt and quench of 2 cells with the learned potential PET-MAD, 64 runs (164 atoms): 3,337 to 7,454 s each on 4 vCPUs (AMD EPYC).", "r²SCAN relaxation in our DFT code, 128 runs (164 atoms): 127 to 736 s each on 16 vCPUs (AMD EPYC, Intel Xeon).", "HSE06 single point in our DFT code, 4 runs (164 atoms): 388 to 731 s each on 16 vCPUs (AMD EPYC, Intel Xeon)."]}